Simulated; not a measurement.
{"formula": "Pd3Sn", "space_group": "Pm-3m", "property": "relaxed structure and ground state", "method": {"name": "PBE+D3", "program": "dft", "in_general": "The crystal is relaxed with density functional theory in a plane-wave PAW code, using PBE+D3, with spin. That is PBE, a GGA functional, with the D3(BJ) correction for dispersion forces. DFT starts from a learned potential's guess (PET-MAD or PET-OMat) where that lies near the starting structure, and from the starting structure too where the guess goes far. A few collinear magnetic orders are tried wherever a moment survives, and the relaxation keeps the starting symmetry unless such an order lowers it. All this is at 0 K, for perfectly ordered crystals, without zero-point energy, spin–orbit coupling or a Hubbard U."}, "structure": {"cell": {"a": 3.985}, "sites": [["Pd", "3c", 0, 0.5, 0.5], ["Sn", "1a", 0, 0, 0]], "relaxed_in": "PBE+D3", "starting_structure": "a measured one from the Crystallography Open Database", "before_relaxation": {"space_group": "Pm-3m", "cell": {"a": 3.967}, "sites": [["Pd", "3c", 0, 0.5, 0.5], ["Sn", "1a", 0, 0, 0]]}}, "values": {"volume_Å3_per_atom": 15.83, "density_g_per_cm3": 11.49, "formation_energy_eV_per_atom": -0.548, "band_gap_eV": 0.0, "magnetic_order": "none"}, "measured": ["Measured at an unlisted temperature: a = 3.967 Å (Shelton et al., The Canadian Mineralogist 19, 599, 1981; COD 9004160). The relaxed volume is 1.4% larger."], "notes_on_the_results": {"notes": ["Relaxed Pd₃Sn: space group Pm-3m, 4 atoms in the primitive cell, 15.83 Å³ per atom, 11.49 g/cm³", "Neighbours: Pd has 8 Pd at 2.82 Å and 4 Sn at 2.82 Å [cuboctahedron]. Sn has 12 Pd at 2.82 Å [cuboctahedron]. The shortest Sn–Sn distance is 3.99 Å.", "Formation energy: −0.548 eV per atom, from fcc Pd (space group Fm-3m) and white Sn (space group I4_1/amd; PBE+D3 puts this form 49 meV per atom lower than grey Sn).", "Magnetism: no moments. No lower state came from starting with parallel spins.", "Band gap (PBE+D3): none, as the valence and conduction bands overlap, by at least 0.54 eV. The density of states at the Fermi level, averaged over about 0.1 eV, is 0.22 per eV per atom."]}, "run_times": {"this_calculation": ["PBE+D3 single point, 4 runs (4 atoms): from 4 s (128 k-points, spin-polarised) to 4 s (500 k-points, spin-polarised, light settings) on 4 vCPUs, summing to 16 s.", "PBE+D3 relaxation, 2 runs (4 atoms, 4 steps): 3 s (9×9×9 k-mesh) and 9 s (3,456 k-points) on 4 vCPUs (AMD EPYC).", "PBE+D3 single point with band energies, 4 runs (4 atoms, 686 k-points): from 4 s (bands at 15 k-points) to 11 s (bands at 386 k-points) on 4 vCPUs, summing to 27 s.", "s-dftd3, D3 dispersion energies at several volumes (4 atoms): 1 s on 4 vCPUs (AMD EPYC).", "Together these used 3.7 vCPU-minutes."]}}